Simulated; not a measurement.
{"step": "H in the O vacancy → the vacancy + H on a nearby anion, in a cell of charge +1", "site": "a vacancy of O", "place": "0.2 Å into the amorphous Al₂O₃ from interface 1, the upper (001) face of Si under Al₂O₃", "stack": "Al₂O₃ on Si(001)", "series": ["the reactions of one O vacancy (at O107, a vacancy of O) in a stack of Al₂O₃ on Si(001), by the reagent", "the step H in the O vacancy → the vacancy + H on a nearby anion, in a cell of charge +1, at the O vacancy of amorphous Al₂O₃ in a stack of Al₂O₃ on Si(001), by its depth at interface 1, the upper (001) face of Si under Al₂O₃"], "model": "The clean cell has 255 atoms and is 10.9 × 10.9 Å in the plane. It repeats 17 Å of Si and 15 Å of amorphous Al₂O₃, with no vacuum. The cell is a periodic stack of 17 Å of Si(001), at its own r²SCAN lattice in the plane, and 15 Å of amorphous Al₂O₃, of about 3.2 g/cm³. The channel's two faces have 24 Si–O and 4 Si–H bonds, and 2 Si–Si between their own atoms. The film has just enough oxygen to close every shell. The learned potentials NEP89 and PET-MAD melted the film and cooled it over about 110 ps, with restraints that kept the faces' chosen bonds, the layers and a small dipole, and kept it from crystallising. It was chosen from several such quenches for a clean gap and a weak field in the channel, in r²SCAN. r²SCAN made and undid 12 defects in it, to let it settle, and relaxed its atoms and its period. A real interface has many local structures, and this is only one model. The disorder of so small a cell leaves a built-in field of about 0.7 V/nm in the film, in HSE06, which shifts its levels with depth.", "method": "Plane-wave PAW DFT in our DFT code, with waves that fade out about a cutoff of 510 eV and end at 561, the one k-point (¼, ¼, ¼) and 0.01 eV of Gaussian smearing. A model of springs sketched routes for this step, with its possible partners and the sides from which they meet. A learned potential followed those, and proposed 4 routes. The meta-GGA r²SCAN took a single point at each one's top, and relaxed the ends of each, with all atoms free in a fixed lattice. It ran a climbing-image nudged elastic band of five inner images on 1 of them. The screened hybrid HSE06 then relaxed that route's ends and band again. The values in the double range-separated hybrid HISS are single points on HSE06's structures. A charge's periodic images are removed by this study's own solution of Komsa and Pasquarello's model for layered dielectrics. A band edge is the bulk's in the same functional, lined up by the potential in its layer. Every functional's start, top and end were solved with a search for lower electronic states. This is one step at one site of one model, and another mechanism can be lower. The energies have no vibrations, tunnelling or temperature.", "known_errors": "Against 10 measured activation energies of H₂'s reaction with dangling bonds and of the H's loss, with zero-point terms, HSE06 was 0.35 eV off on average (16% of their size). That missed our marks, but beat predicting no change between like cases. The others' mean misses were: HISS 0.36 eV (17%), r²SCAN 0.39 eV (18%). At the Si and Ge of a channel, its barriers counted from H₂ in the gas were on average 0.33 eV too low (21%), and its energies to free an H atom 0.48 eV too high (18%). Some of the measured barriers count from H₂ dissolved in the oxide, which could move that first error by 0.1 eV (6%) either way. Those are all in Si, SiGe, SiC or SiO₂, and no other material's, passivant's or step's energy was checked. In 162 cases drawn at random, a wider search from another seed found a top over 0.1 eV lower in r²SCAN for 11, by up to 1.05 eV (65% of its barrier). In 124 cases, VASP's r²SCAN barrier on the same structures differed by 0.01 eV on average (0.9%).", "notes": ["In HSE06 the path passes a well of at least 0.33 eV, so it is more than one step, and only one of its tops was climbed.", "In r²SCAN the path passes a well of at least 0.45 eV, so it is more than one step, and only one of its tops was climbed.", "The two paths differ in whether Al137–O225 changes, so some of the functionals' spread may come from that."], "conventions": "The reaction energy is the end's less the start's. Each is this route's own local minimum, with the reactants or the products side by side, and their lowest form can lie well under it. Atoms keep their numbers in the clean stack, but for added ones and the site's own H, which follow those, and z runs across the layers. Each near atom is given in one periodic image, so a bond may cross the cell's edge. An IAO charge is an atom's charge in our DFT code's intrinsic atomic orbitals. This thin cell's gap is wider than the bulk's, so it can hold a carrier on atoms that it would leave in a thick layer.", "bonds_in_HSE06": {"broken": ["Si101–H256", "Si102–H256", "O245–Al249"], "formed": ["Si101–Si102", "Al158–O239", "O245–H256"]}, "barrier_eV": {"HSE06": 1.91, "HISS": 2.21, "r²SCAN": 1.85}, "reverse_barrier_eV": {"HSE06": 1.92, "HISS": 2.18, "r²SCAN": 1.69}, "reaction_energy_eV": {"HSE06": -0.01, "HISS": 0.02, "r²SCAN": 0.15}, "agreement_of_the_functionals": {"spread_of_the_barrier": "0.36 eV, or 19% of HSE06's barrier", "all_give_the_reaction_energy_one_sign": false}, "paths": {"HSE06": {"distance_along_it_angstrom": [0.0, 1.13, 2.35, 3.2, 4.36, 5.2, 6.01], "uncorrected_energy_eV": [0.0, 0.82, 0.5, 0.51, 1.92, 0.18, 0.03], "lengths_angstrom": {"Si101–Si102": [3.16, 2.82, 2.4, 2.41, 2.43, 2.44, 2.44], "Si101–H256": [1.67, 1.91, 2.92, 3.23, 3.24, 3.63, 3.84], "Si102–H256": [1.62, 1.57, 1.68, 1.72, 2.01, 2.66, 3.0], "Al158–O239": [2.6, 2.63, 2.64, 2.57, 2.46, 2.4, 2.19], "Al202–H256": [3.17, 3.1, 3.47, 3.35, 2.6, 2.39, 2.46], "O245–Al249": [1.92, 1.91, 1.91, 1.94, 2.34, 2.42, 2.37], "O245–H256": [3.89, 3.33, 3.26, 2.91, 1.6, 0.97, 0.97]}}, "r²SCAN": {"distance_along_it_angstrom": [0.0, 1.18, 2.51, 2.94, 4.39, 5.22, 6.08], "uncorrected_energy_eV": [0.0, 0.84, 0.42, 0.4, 1.85, 0.32, 0.19], "lengths_angstrom": {"Si101–Si102": [3.18, 2.78, 2.41, 2.42, 2.44, 2.45, 2.44], "Si101–H256": [1.68, 1.92, 3.06, 3.25, 3.12, 3.61, 3.84], "Si102–H256": [1.62, 1.57, 1.68, 1.69, 1.89, 2.68, 2.98], "Al137–O225": [2.16, 2.15, 2.15, 2.13, 2.19, 2.21, 2.51], "Al158–O239": [2.6, 2.6, 2.61, 2.61, 2.53, 2.44, 2.18], "Al202–H256": [3.13, 2.97, 3.5, 3.53, 2.49, 2.42, 2.47], "O245–Al249": [1.92, 1.92, 1.92, 1.93, 2.18, 2.33, 2.35], "O245–H256": [3.85, 3.14, 3.22, 3.13, 1.56, 0.98, 0.97]}}}, "hydrogen's_vibrations_in_r²SCAN": {"moving_atoms_with_all_others_held": ["H256"], "harmonic_modes_per_cm": {"start": [625, 1006, 1743], "top": ["1232i", 771, 1004], "end": [587, 911, 3528]}, "zero_point_energy_to_add_eV": {"barrier": {"H": -0.099, "D": -0.07}, "reverse_barrier": {"H": -0.202, "D": -0.143}, "reaction_energy": {"H": 0.102, "D": 0.072}}}, "rates": {"about": "Estimates as (kT/h) exp(−barrier/kT), with any zero-point term above, and with no entropy or tunnelling. They are for atoms that already lie as at that end, so the supply of a reactant isn't in them. A barrier under 0.15 eV has none, nor has a path with no top between its ends, or an end that is held or that lies over a dip. The isotope ratio is from the harmonic partition functions of the modes above. An error of 0.1 eV is a factor of 18 at 125 °C, and of 6 at 400 °C.", "forward at 125 °C": {"log10_per_second": {"HSE06": -10.0, "HISS": -13.8, "r²SCAN": -9.2}, "spread_in_decades": 4.6, "rate_over_that_with_D_for_every_moving_H": 2.4}, "forward at 400 °C": {"log10_per_second": {"HSE06": -0.4, "HISS": -2.7, "r²SCAN": 0.0}, "spread_in_decades": 2.7, "rate_over_that_with_D_for_every_moving_H": 1.8}, "reverse at 125 °C": {"log10_per_second": {"HSE06": -8.8, "HISS": -12.1, "r²SCAN": -5.9}, "spread_in_decades": 6.2, "rate_over_that_with_D_for_every_moving_H": 5.9}, "reverse at 400 °C": {"log10_per_second": {"HSE06": 0.3, "HISS": -1.7, "r²SCAN": 2.0}, "spread_in_decades": 3.7, "rate_over_that_with_D_for_every_moving_H": 2.9}}, "electrons_in_HSE06": {"gap of Si, eV": 1.13, "start": {"iao_charges": {"H256": -0.17, "Si101": 0.84, "Si102": 0.78, "Al202": 1.29, "O245": -0.91}}, "top": {"iao_charges": {"H256": 0.19, "Si101": 0.59, "Si102": 0.55, "Al202": 1.27, "O245": -0.83}, "localised orbitals over the valence edge of Si": [{"eV": 1.08, "spin": "both", "filling": 0.0, "largest_shares": {"H256": 0.12, "Si94": 0.12, "Si102": 0.09, "Si81": 0.05}}]}, "end": {"iao_charges": {"H256": 0.41, "Si101": 0.57, "Si102": 0.48, "Al202": 1.3, "O245": -0.75}}}, "ends_in_HSE06": {"start": [{"atom": "H256", "bonds_angstrom": {"Si102": 1.616, "Si101": 1.674}, "bond_angles_degrees": [147.6]}, {"atom": "Si101", "bonds_angstrom": {"O112": 1.595, "H256": 1.674, "Si95": 2.331, "Si90": 2.343}, "bond_angles_degrees": [90.4, 94.1, 96.7, 116.3, 119.6, 122.8]}, {"atom": "Si102", "bonds_angstrom": {"H256": 1.616, "O113": 1.637, "Si93": 2.347, "Si94": 2.433}, "bond_angles_degrees": [85.2, 91.0, 103.5, 106.6, 120.9, 131.2]}, {"atom": "Al202", "bonds_angstrom": {"O245": 1.775, "O112": 1.781, "O183": 1.801, "O234": 1.917, "O113": 2.022}}, {"atom": "O245", "bonds_angstrom": {"Al169": 1.772, "Al202": 1.775, "Al249": 1.92}, "bond_angles_degrees": [98.0, 113.6, 117.2]}], "end": [{"atom": "H256", "bonds_angstrom": {"O245": 0.967}}, {"atom": "Si101", "bonds_angstrom": {"O112": 1.639, "Si90": 2.356, "Si95": 2.357, "Si102": 2.436}, "bond_angles_degrees": [96.0, 105.3, 109.9, 111.4, 113.8, 119.1]}, {"atom": "Si102", "bonds_angstrom": {"O113": 1.697, "Si93": 2.354, "Si101": 2.436, "Si94": 2.464}, "bond_angles_degrees": [97.2, 101.5, 101.9, 109.4, 119.1, 125.6]}, {"atom": "Al202", "bonds_angstrom": {"O112": 1.749, "O183": 1.801, "O245": 1.879, "O234": 1.92, "O113": 1.956}}, {"atom": "O245", "bonds_angstrom": {"H256": 0.967, "Al169": 1.866, "Al202": 1.879}, "bond_angles_degrees": [109.6, 111.5, 116.2]}]}, "near_atoms_in_HSE06_angstrom": {"start": {"H256": [-2.13, 0.27, -1.34], "O245": [-0.13, -0.76, 1.84], "Si102": [-1.14, 1.42, -0.79], "Si94": [0.57, 0.32, -2.11], "O113": [-1.42, 1.42, 0.83], "H108": [2.21, -1.04, 0.25], "Al202": [-1.85, -0.32, 1.76], "Si97": [2.44, -0.7, -1.2], "Al169": [0.81, 0.25, 2.95], "O205": [2.28, 0.74, 2.1], "Si101": [-3.22, -0.95, -0.99], "O112": [-3.09, -0.86, 0.6], "O115": [-0.46, -3.41, 0.73], "Al249": [-0.35, -2.61, 2.3], "O196": [-0.28, 1.59, 3.33], "Si86": [-0.71, -1.15, -3.49], "O234": [-1.98, -1.91, 2.82], "Si95": [-2.03, -2.58, -2.15], "Al161": [-1.79, 2.45, 2.58], "Al127": [3.61, -0.4, 1.73], "O139": [1.21, -2.54, 3.15], "O183": [-2.93, 0.68, 2.78], "Si93": [-2.15, 3.02, -2.19], "O164": [1.53, -0.39, 4.42], "O239": [2.05, 3.39, 2.89], "Si85": [-3.51, 1.6, -3.52], "Si90": [-4.89, 0.17, -2.19], "Al199": [-4.35, -0.52, 3.05], "Al158": [0.15, 5.16, 3.05]}, "top, those over 0.1 Å from the start": {"H256": [0.0, 0.0, 0.0], "O245": [-0.13, -0.57, 1.49], "Si102": [-1.48, 1.15, -0.71], "Si94": [0.59, 0.19, -1.97], "O113": [-1.63, 1.51, 0.89], "H108": [2.35, -1.06, 0.25], "Si97": [2.56, -0.75, -1.2], "Si101": [-3.03, -0.71, -0.91], "O112": [-3.21, -0.85, 0.71], "Al249": [-0.35, -2.77, 2.26], "O234": [-1.85, -1.89, 2.78], "Si95": [-2.08, -2.54, -2.07], "O139": [1.18, -2.45, 3.06], "Si93": [-2.06, 2.89, -2.23]}, "end, those over 0.1 Å from the start": {"H256": [0.4, -0.51, 0.83], "O245": [-0.04, -0.66, 1.68], "Si102": [-1.42, 1.2, -0.82], "H108": [2.28, -0.97, 0.22], "Si101": [-2.99, -0.65, -0.98], "Al249": [-0.35, -2.92, 2.33], "O234": [-1.82, -1.93, 2.77], "Si95": [-2.05, -2.47, -2.14], "O239": [1.92, 3.49, 2.89], "Al158": [0.3, 4.94, 3.04]}}, "in_a_second_code_eV": {"about": "r²SCAN single points on the same structures, over the start and uncorrected.", "VASP 6.6.1": {"top": 1.86, "end": 0.19}, "our DFT code": {"top": 1.85, "end": 0.19}}, "run_times": ["r²SCAN relaxation in our DFT code (255 atoms): 63 s on 16 vCPUs (AMD EPYC).", "r²SCAN single point with a search for lower states in our DFT code, 4 runs (255 atoms): 123 to 418 s each on 16 vCPUs (AMD EPYC, Intel Xeon).", "searches for saddles and their ends with a learned potential, and not DFT (255 atoms): 68 s on one shared H100.", "r²SCAN single point in our DFT code, 4 runs (255 atoms): 28 to 105 s each on 16 vCPUs (AMD EPYC, Intel Xeon).", "r²SCAN relaxation of a reaction's end in our DFT code, 8 runs (255 atoms): 82 to 393 s each on 16 vCPUs (AMD EPYC, AMD EPYC 9755, Intel Xeon, Intel Xeon 6975P-C, Intel Xeon Platinum 8488C).", "r²SCAN elastic band in our DFT code (255 atoms): 1,443 s on 16 vCPUs (AMD EPYC 9755).", "HSE06 relaxation in our DFT code (255 atoms): 289 s on 16 vCPUs (AMD EPYC).", "HSE06 single point with a search for lower states in our DFT code (255 atoms): 433 s on 32 vCPUs (AMD EPYC).", "HSE06 relaxation of a reaction's end in our DFT code, 2 runs (255 atoms): 299 to 322 s each on 16 vCPUs (AMD EPYC).", "HSE06 elastic band in our DFT code (255 atoms): 5,381 s on 32 vCPUs (AMD EPYC 9755).", "HSE06 single point with a search for lower states in our DFT code, 3 runs (255 atoms): 33 s each on one H100.", "HISS single point with a search for lower states in our DFT code, 3 runs (255 atoms): 47 to 49 s each on one H100.", "HISS single point with a search for lower states in our DFT code (255 atoms): 512 s on 32 vCPUs (AMD EPYC).", "r²SCAN displacements of hydrogen in our DFT code, 3 runs (255 atoms): 182 to 403 s each on 16 vCPUs (Intel Xeon)."]}